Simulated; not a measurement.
{"material": "Al0.67Sc0.33N with Ga on 8.33% of the cation sites, as a (0001) film at 0% biaxial strain", "wanted": "its permittivity, stiffness and piezoelectric constants", "series": ["Al0.67Sc0.33N with 4 X on cation sites, in a cell of 48 formula units, as a film at 0% strain: the element X changes", "Al0.67Sc0.33N with n Ga on cation sites, in a cell of 48 formula units, as a film at 0% strain: the number n changes", "Al0.67Sc0.33N with 4 Ga on cation sites, in a cell of 48 formula units, as a film: the strain changes"], "method": "Plane-wave PAW DFT in our DFT code, at 0 K, in a neutral periodic cell of 48 formula units, Al28Sc16Ga4N48, with a smooth cutoff centred at 570 eV (510 in HSE06). Structures were searched with the learned potential PET-MAD, and relaxed on the forces of r²SCAN+rVV10. The cations are in one fixed quasi-random arrangement. The film is a bulk cell with no surfaces, whose plane is held at this strain from the same composition's stress-free wurtzite phase (positive is tensile). Its height is free. Values in r²SCAN, PBEsol and LDA are each relaxed again in that functional, on its own lattice. Gaps are between the last filled and the first empty level on four k-points that include Γ, after a search for lower electronic states, and HSE06's are on the r²SCAN+rVV10 structures. Optical permittivities and Born charges are by perturbation theory, on k-points that our DFT code refines. The ions' harmonic response, the stiffness and the Berry phases are by finite differences on the k-point (¼, ¼, ¼).", "definitions": "Permittivities are relative and at fixed strain, stiffnesses are at fixed field, and piezoelectric constants are the proper ones. All are those of one domain, with no part from moving walls, hopping defects or a change of phase. Axis 3 is c, from a cation to the anion that it bonds along c, and the tensors are averaged about it. d33f = e33/C33 and e31f = e31 − e33·C13/C33 are a clamped film's, kt² = e33²/(e33² + ε₀·ε33·C33), and the sound speed is the longitudinal one at open circuit. Stiffnesses are the slopes of the stress in the strained state, and C13 is that of σ3. The effective polar frequency is that at which one vibration with all the Born charges' strength would give the ions' part of the permittivity. The shifts are means along axis 3, for a field or a strain along it, and linearity is tested only there. Coordinations are Hoppe's effective ones.", "known_errors": ["Mean errors of r²SCAN+rVV10 against measurements at room temperature, with marks that were set beforehand: undoped wurtzites' stiffness, 5% on 15 values (mark 10%); undoped wurtzites' piezoelectric constants, 17% on 6 values (mark 20%); undoped wurtzites' static permittivity, 8% on 5 values (mark 15%); AlScN's stiffness, 5% on 14 values (mark 10%) and 8% on 6 changes with doping (mark 50%); AlScN's piezoelectric constants e, 10% on 11 values (mark 20%) and 22% on 2 changes with doping (mark 50%); AlScN's piezoelectric constants d, 13% on 7 values (mark 30%); d33 in wurtzite alloys other than AlScN, 57% on 4 values (mark 30%), which misses; their gain in d33, 37% on 6 changes with doping (mark 50%); AlN alloys' coupling, 36% on 7 values (mark 30%) and 65% on 2 changes with doping (mark 50%), which misses; AlN alloys' sound speed, 6% on 5 values (mark 7%) and 20% on 3 changes with doping (mark 50%); AlN alloys' static permittivity, 19% on 8 values (mark 20%); wurtzites' optical permittivity, 12% on 11 values (mark 10%) and 37% on 5 changes with doping (mark 50%), which misses.", "For AlN and its alloys alone, the sizes were off by these amounts: static permittivity −35 to +15% (9 values); constants e −13 to +24% (14 values); constants d −22 to +28% (9 values); coupling −4 to +94% (7 values); stiffness −16 to +14% (19 values); optical permittivity −6 to −3% (3 values).", "Most alloys' measured values are films' or resonators', and laboratories differ by up to about half, so that error may not all be the method's. Strained films, GaN's piezoelectric constants and hosts other than AlN, GaN and ZnO weren't checked against measurements.", "Against denser k-meshes, in three alloys, the semilocal permittivities, stiffnesses and e33 moved by 0.2% at most, and the shears' e by under 2%.", "In 8 polar cells VASP, along our DFT code's patterns of shifts, differed on average by 12.6% in the ions' part of ε33, 1.2% in e33 and 0.3% in C33.", "In 12 nitride alloys, the standard deviation between two or three quasi-random arrangements was 0 to 8% in e33, 1 to 12% in d33f and 0 to 5% in ε33."], "phases": {"wurtzite": {"static_permittivity_33": {"r²SCAN+rVV10": 13.07, "r²SCAN": 13.04, "PBEsol": 14.01, "LDA": 13.85}, "static_permittivity_11": {"r²SCAN+rVV10": 9.58, "r²SCAN": 9.62, "PBEsol": 10.15, "LDA": 9.95}, "optical_permittivity_33": {"r²SCAN+rVV10": 5.3, "r²SCAN": 5.28, "PBEsol": 5.81, "LDA": 5.75}, "optical_permittivity_11": {"r²SCAN+rVV10": 5.06, "r²SCAN": 5.04, "PBEsol": 5.5, "LDA": 5.45}, "e33_C_per_m2": {"r²SCAN+rVV10": 2.46, "r²SCAN": 2.35, "PBEsol": 2.59, "LDA": 2.76}, "e31_C_per_m2": {"r²SCAN+rVV10": -0.73, "r²SCAN": -0.7, "PBEsol": -0.75, "LDA": -0.8}, "e15_C_per_m2": {"r²SCAN+rVV10": -0.25, "r²SCAN": -0.24, "PBEsol": -0.26, "LDA": -0.27}, "d33f_pm_per_V": {"r²SCAN+rVV10": 11.63, "r²SCAN": 10.93, "PBEsol": 13.66, "LDA": 14.43}, "e31f_C_per_m2": {"r²SCAN+rVV10": -2.28, "r²SCAN": -2.12, "PBEsol": -2.54, "LDA": -2.82}, "thickness_coupling_kt2_percent": {"r²SCAN+rVV10": 19.8, "r²SCAN": 18.2, "PBEsol": 22.2, "LDA": 24.6}, "C33_GPa": {"r²SCAN+rVV10": 211, "r²SCAN": 215, "PBEsol": 189, "LDA": 192}, "C11_GPa": {"r²SCAN+rVV10": 309, "r²SCAN": 308, "PBEsol": 293, "LDA": 307}, "C12_GPa": {"r²SCAN+rVV10": 151, "r²SCAN": 147, "PBEsol": 148, "LDA": 159}, "C13_GPa": {"r²SCAN+rVV10": 133, "r²SCAN": 130, "PBEsol": 131, "LDA": 140}, "C44_GPa": {"r²SCAN+rVV10": 99, "r²SCAN": 99, "PBEsol": 93, "LDA": 98}, "sound_speed_along_c_km_per_s": {"r²SCAN+rVV10": 8.53, "r²SCAN": 8.54, "PBEsol": 8.2, "LDA": 8.27}, "gap_eV": {"r²SCAN+rVV10": 3.71, "r²SCAN": 3.76, "PBEsol": 3.22, "LDA": 3.17, "HSE06": 4.58}, "lattice_constants_A": {"r²SCAN+rVV10": [3.266, 5.021], "r²SCAN": [3.268, 5.038], "PBEsol": [3.271, 5.006], "LDA": [3.248, 4.949]}, "what_explains_them_in_r²SCAN+rVV10": {"c_over_a": 1.537, "mean_u": 0.3938, "least_and_most_buckling_of_a_column_A": [0.35, 0.63], "volume_per_cation_site_A3": 23.19, "density_g_per_cm3": 3.619, "by_element": {"Al": {"coordination": 4.0, "bond_A": 1.907, "bader_charge_e": 2.49, "born_charge_11_33_e": [2.64, 2.76], "shift_against_N_pm_per_MV_per_cm": 0.26, "shift_against_N_pm_per_percent_of_strain": 1.02}, "Sc": {"coordination": 4.0, "bond_A": 2.074, "bader_charge_e": 1.88, "born_charge_11_33_e": [3.0, 3.25], "shift_against_N_pm_per_MV_per_cm": 0.45, "shift_against_N_pm_per_percent_of_strain": 2.36}, "Ga": {"coordination": 4.0, "bond_A": 1.959, "bader_charge_e": 1.63, "born_charge_11_33_e": [2.65, 2.85], "shift_against_N_pm_per_MV_per_cm": 0.33, "shift_against_N_pm_per_percent_of_strain": 0.91}, "N": {"coordination": 3.8, "bond_A": 1.951, "bader_charge_e": -2.22, "born_charge_11_33_e": [-2.76, -2.93]}}, "mean_stress_in_the_plane_GPa": 0.0, "effective_polar_frequency_11_33_per_cm": [604, 487], "ions'_part_of_the_permittivity_33": {"linear": 7.77, "between fields of ±1 MV/cm": 7.76}, "with_the_ions_clamped": {"e33_C_per_m2": -0.55, "C33_GPa": 363}, "ions'_part_of_e33_C_per_m2": {"linear": 3.01, "between strains of ±0.5%": 3.01}}}}, "changes": {"from": "Al0.67Sc0.33N with Ga on 8.33% of the cation sites, stress-free", "the wurtzite phase's static permittivity along c": {"r²SCAN+rVV10": 0.0, "r²SCAN": 0.0, "PBEsol": 0.01, "LDA": 0.01, "methods_agree_on_the_sign": "too close to tell"}, "the wurtzite phase's e33, in C/m²": {"r²SCAN+rVV10": 0.0, "r²SCAN": 0.0, "PBEsol": 0.01, "LDA": 0.0, "methods_agree_on_the_sign": "too close to tell"}, "the wurtzite phase's d33 with its plane clamped, in pm/V": {"r²SCAN+rVV10": 0.0, "r²SCAN": 0.02, "PBEsol": 0.04, "LDA": 0.05, "methods_agree_on_the_sign": "too close to tell"}, "the wurtzite phase's thickness coupling kt², in %": {"r²SCAN+rVV10": 0.0, "r²SCAN": 0.1, "PBEsol": 0.1, "LDA": 0.2, "methods_agree_on_the_sign": "too close to tell"}, "the wurtzite phase's C33, in GPa": {"r²SCAN+rVV10": 0, "r²SCAN": 0, "PBEsol": -1, "LDA": 0, "methods_agree_on_the_sign": "too close to tell"}}, "r²SCAN+rVV10_structure_of_the_wurtzite_phase": {"cell_A": [[9.798, 0.0, 0.0], [0.0, 11.314, 0.0], [0.0, 0.0, 10.042]], "fractional_positions": {"Al": "0.9989 0.0095 0.0011; 0.1659 0.2428 0.0027; 0.9974 0.1599 0.2521; 0.9934 0.0068 0.5040; 0.1534 0.2528 0.5008; 0.9946 0.1679 0.7526; 0.1577 0.9258 0.2565; 0.9910 0.4951 0.5092; 0.9950 0.6705 0.7449; 0.1596 0.9212 0.7503; 0.3328 0.1682 0.2618; 0.5058 0.4074 0.2609; 0.5103 0.2478 0.4999; 0.3392 0.4959 0.0099; 0.5018 0.7481 0.9986; 0.5097 0.9199 0.2586; 0.5129 0.7511 0.5055; 0.5051 0.9126 0.7459; 0.8331 0.2438 0.0011; 0.6696 0.1609 0.2584; 0.6738 0.9983 0.5043; 0.8326 0.2479 0.5034; 0.6736 0.1630 0.7474; 0.8365 0.9223 0.2581; 0.6762 0.5016 0.5042; 0.8293 0.7520 0.5075; 0.6724 0.6696 0.7504; 0.8386 0.9220 0.7468", "Sc": "0.1604 0.4103 0.2387; 0.9974 0.4972 0.9826; 0.1602 0.7555 0.9997; 0.1589 0.7543 0.4926; 0.3334 0.9982 0.0041; 0.5016 0.2521 0.0015; 0.3364 0.9986 0.4852; 0.3298 0.1642 0.7353; 0.5060 0.4170 0.7395; 0.3391 0.6723 0.2412; 0.3315 0.4950 0.4866; 0.3342 0.6692 0.7484; 0.6696 0.9993 0.9950; 0.8311 0.4110 0.2468; 0.8331 0.7567 0.9913; 0.6693 0.6693 0.2481", "Ga": "0.1637 0.4124 0.7553; 0.9932 0.6721 0.2589; 0.8304 0.4117 0.7514; 0.6605 0.4988 0.0008", "N": "0.9971 0.0018 0.1926; 0.1649 0.2297 0.1928; 0.9938 0.1671 0.4422; 0.1446 0.4122 0.4449; 0.9993 0.0066 0.6924; 0.1469 0.2521 0.6892; 0.9994 0.1717 0.9432; 0.1817 0.4066 0.9584; 0.9945 0.5135 0.1873; 0.1575 0.7630 0.2125; 0.9814 0.6573 0.4553; 0.1479 0.9297 0.4420; 0.9978 0.5025 0.7036; 0.1534 0.7585 0.7032; 0.9979 0.6680 0.9297; 0.1540 0.9294 0.9397; 0.3366 0.0009 0.2238; 0.5023 0.2433 0.2127; 0.3307 0.1848 0.4547; 0.5200 0.4105 0.4523; 0.3336 0.9832 0.6959; 0.5158 0.2402 0.6887; 0.3255 0.1690 0.9424; 0.4949 0.4244 0.9444; 0.3469 0.4886 0.2058; 0.5060 0.7684 0.1852; 0.3481 0.6765 0.4521; 0.5214 0.9101 0.4460; 0.3222 0.4952 0.6913; 0.5165 0.7527 0.6927; 0.3396 0.6595 0.9658; 0.5000 0.9033 0.9334; 0.6702 0.0009 0.2051; 0.8330 0.2329 0.1907; 0.6715 0.1619 0.4479; 0.8323 0.4119 0.4558; 0.6704 0.9989 0.6964; 0.8335 0.2449 0.6922; 0.6763 0.1706 0.9347; 0.8191 0.4042 0.9486; 0.6538 0.4925 0.1951; 0.8403 0.7652 0.1983; 0.6712 0.6657 0.4544; 0.8362 0.9173 0.4502; 0.6809 0.5113 0.6915; 0.8333 0.7562 0.6995; 0.6573 0.6631 0.9415; 0.8482 0.9293 0.9332"}}, "run_times": ["one phase's search with PET-MAD, and its r²SCAN+rVV10 relaxations in our DFT code, 2 runs (96 atoms): 180 to 212 s each on 8 vCPUs (AMD EPYC).", "one phase's r²SCAN+rVV10 relaxations in our DFT code as a clamped film, with starts and steps from PET-MAD (96 atoms): 95 s on 8 vCPUs (AMD EPYC).", "r²SCAN+rVV10 relaxations and responses to fields and strains, for 1 phase, in our DFT code (96 atoms): 515 s on 16 vCPUs (AMD EPYC).", "the phases relaxed again in r²SCAN, in our DFT code, with steps from PET-MAD (96 atoms): 78 s on 8 vCPUs (AMD EPYC).", "r²SCAN relaxations and responses to fields and strains, for 1 phase, in our DFT code (96 atoms): 574 s on 16 vCPUs (Intel Xeon).", "the phases relaxed again in PBEsol, in our DFT code, with steps from PET-MAD (96 atoms): 47 s on 8 vCPUs (AMD EPYC).", "PBEsol relaxations and responses to fields and strains, for 1 phase, in our DFT code (96 atoms): 282 s on 16 vCPUs (AMD EPYC).", "the phases relaxed again in LDA, in our DFT code, with steps from PET-MAD (96 atoms): 58 s on 8 vCPUs (AMD EPYC).", "LDA relaxations and responses to fields and strains, for 1 phase, in our DFT code (96 atoms): 654 s on 16 vCPUs (Intel Xeon).", "HSE06 single points in our DFT code, with a search for lower electronic states (96 atoms): 10 s on one H200."]}